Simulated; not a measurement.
{"formula": "Cd2Sn2Sb3P", "space_group": "C2", "property": "relaxed structure and formation energy", "method": {"name": "r²SCAN+rVV10", "program": "dft", "known_error": "On compounds with a large volume per atom in our tests, it missed measured formation enthalpies by 0.06 eV per atom and volumes by 1.7% on average."}, "notes": ["A learned potential took the relaxation's first steps, and DFT finished it. No distortion of lower symmetry was looked for, except any that an order of spins or orbitals brings, so the crystal may be unstable against one.", "The values with spin–orbit coupling rest on a further run, with no atom moved. All the others leave it out.", "The hull is built from a list of measured and predicted phases of these elements, in the same method. Most of those were relaxed by a learned potential and then loosely by DFT, which in a few left the potential's cell as it was.", "A label such as Sb1 counts that element's sites, in the structure's order.", "Our list of phases has no other structure of this formula, so none was compared."], "caution": "Some of these results are doubtful; see the notes after them.", "structure": {"cell": {"a": 13.969, "b": 6.405, "c": 6.342, "beta": 116.16}, "sites": [["Cd", "4c", 0.1146, 0, 0.8412], ["Sn", "4c", 0.121, 0.4641, 0.3846], ["Sb", "2a", 0, 0.7269, 0], ["Sb", "4c", 0.2497, 0.7255, 0.7581], ["P", "2b", 0, 0.2409, 0.5]], "relaxed_in": "r²SCAN+rVV10", "before_relaxation": {"source": "a calculated one from the Open Quantum Materials Database", "space_group": "C2", "cell": {"a": 14.135, "b": 6.493, "c": 6.433, "beta": 116.26}, "sites": [["Cd", "4c", 0.1133, 0, 0.8419], ["Sn", "4c", 0.1216, 0.4625, 0.3862], ["Sb", "2a", 0, 0.7255, 0], ["Sb", "4c", 0.2493, 0.7262, 0.7603], ["P", "2b", 0, 0.2397, 0.5]]}}, "values": {"formation_energy_eV_per_atom": -0.064, "energy_above_hull_meV_per_atom": 17, "cohesive_energy_eV_per_atom": 2.75, "band_gap_eV": 0.08, "gap_is_direct": true, "least_direct_gap_eV": 0.08, "density_g_per_cm3": 5.6, "volume_Å3_per_atom": 31.83, "magnetic_order": "none", "formation_energy_with_spin_orbit_eV_per_atom": -0.064, "band_gap_with_spin_orbit_eV": 0.0, "dimensions_of_bonding": 3, "is_polar": true, "nearest_neighbours_Å": {"Sn–P": 2.55, "Cd–P": 2.56, "Cd–Sb": 2.79, "Sn–Sb": 2.8}, "neighbours": {"Cd": "1 P at 2.56 Å and 3 Sb (1 at 2.79, 1 at 2.81 and 1 at 2.84 Å)", "Sn": "1 P at 2.55 Å and 3 Sb (1 at 2.80, 1 at 2.81 and 1 at 2.83 Å)", "Sb1": "2 Sn at 2.83 Å and 2 Cd at 2.84 Å", "Sb2": "2 Cd at 2.79 and 2.81 Å and 2 Sn at 2.80 and 2.81 Å", "P": "2 Sn at 2.55 Å and 2 Cd at 2.56 Å [PSn₂Cd₂ tetrahedron]"}, "lowest_mixture_of_other_formulas": [{"formula": "CdSnSb2", "space_group": "I-42d", "share_of_atoms": 0.75, "formation_energy_eV_per_atom": -0.053, "structure_is_from": "the Materials Project"}, {"formula": "CdSnP2", "space_group": "I-42d", "share_of_atoms": 0.25, "formation_energy_eV_per_atom": -0.164, "structure_is_from": "the Materials Project"}], "energy_above_that_mixture_meV_per_atom": 17}, "notes_on_the_results": {"notes": ["With a gap as narrow as this crystal's, r²SCAN+rVV10 can put the wrong valley lowest, as it does in Ge.", "The formation energy is relative to hcp Cd, grey Sn, rhombohedral Sb and black P (measured enthalpies start from red P or else from white P, which lies higher).", "No moments survive from a start with parallel spins.", "The band gap is direct, at Γ.", "With spin–orbit coupling it has no gap, as the valence and conduction bands touch.", "In r²SCAN+rVV10, a gap as narrow as this crystal's is often half the real one, or less."]}, "run_times": {"relaxation_and_ground_state": ["The learned potential PET-MAD, first guess at the structure, which DFT may not use (8 atoms): 10 s on 4 vCPUs (AMD EPYC).", "r²SCAN+rVV10 single point, 3 runs (8 atoms): from 21 s (128 k-points, light settings) to 47 s (36 k-points, spin-polarised) on 4 vCPUs (AMD EPYC), summing to 91 s.", "r²SCAN+rVV10 single point, 2 runs (8 atoms): 26 s (360 k-points) and 26 s (128 k-points, spin-polarised, light settings) on 16 vCPUs.", "r²SCAN+rVV10 relaxation (8 atoms, 147 k-points, 5 steps): 38 s on 16 vCPUs (AMD EPYC).", "r²SCAN+rVV10 single point with band energies, 3 runs (8 atoms, 200 k-points): from 9 s (bands at 5 k-points) to 39 s (bands at 242 k-points) on 16 vCPUs (AMD EPYC), summing to 65 s.", "r²SCAN+rVV10+SOC single point with band energies, 2 runs (8 atoms, 135 k-points): 42 s (bands at 11 k-points) and 2.8 min (with a search for the band edges) on 16 vCPUs (AMD EPYC).", "Together these used 1.7 vCPU-hours."]}}